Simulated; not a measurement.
{"property": "core-level binding energies and their shifts (XPS)", "surface": "hydroxylated monoclinic HfO₂(-111), with 2.3 terminal OH and 2.3 bridging OH per nm²", "species": "H2O2 (hydrogen peroxide), adsorbed whole. 1 of its O is bonded to 1 Hf of the surface. It donates 2 hydrogen bonds.", "structure_from": "r²SCAN+rVV10 in our DFT code relaxed it, after a search with a learned potential. It's the lowest structure found in which the adsorbate stays whole, and its reactions, which may lead lower, weren't searched for. In that functional it lies at -1.59 eV from the clean slab and the free adsorbate.", "series": ["Core levels after adsorption of oxidants on hydroxylated monoclinic HfO₂(-111), with 2.3 terminal OH and 2.3 bridging OH per nm², changing the oxidant", "Core levels after adsorption of H2O2 on hydroxylated crystalline oxides, changing the oxide", "Core levels after adsorption of H2O2 on hydroxylated HfO₂, changing its form and face", "Core levels after adsorption of H2O2 on the metals, nitrides and oxides that meet in selective deposition, changing the surface", "Core levels after adsorption of H2O2 on monoclinic HfO₂(-111), changing how the surface is ended"], "slab": "The slab was cut from the bulk crystal, with 3 trilayers, of which the lowest is held. Water was split on it, at places that were sought with the learned potential PET-MAD and ranked in r²SCAN+rVV10. Its back has the same ending, which is held too. Here its cell has 14 H, 80 O and 36 Hf in all, on 1.31 nm², which makes 0.76 of the added species per nm². A terminal OH can lean over to bridge two Hf at almost no change of energy, so an adsorbate can move it. On the like face of ZrO₂ every OH is bridging.", "definition": "A binding energy is the energy that takes one electron out of that atom's core shell, with the other electrons relaxed and the nuclei held, as in the main line of an X-ray photoelectron spectrum (XPS). It counts from the clean face's vacuum level, with the substrate's own lines held where they are on the clean face, as spectra are aligned in practice. A measured spectrum counts from the sample's Fermi level, and so lies several eV lower, so it's the distances between the lines here, the substrate's included, that compare with one. A shift is this line less the other, so that a positive one is a higher binding energy. Its initial-state part is the change in the depth of the shell's Kohn–Sham level without a hole, and its final-state part is the rest, which is negative where the hole is better screened. Satellites, multiplets and vibrations are left out.", "method": "Plane-wave PAW DFT in VASP 6.6.1, in r²SCAN, HSE06 and PBEsol, all on that one structure, with a cutoff of 450 eV, real-space projectors, Gaussian smearing of 0.05 eV, the Γ point, and the Coulomb kernel cut off across the vacuum. The PAW files are H, O and Hf_sv_GW. Each energy is the difference of two self-consistent total energies, with and without the hole (ΔSCF). The hole is spherical and has no spin, and the rest of the core is frozen. The runs have no spin. The electron leaves the slab. Our own classical correction turns the thin slab, with a hole in every cell, into a thick solid with one hole. It treats the hole as a charge in a layered dielectric (after Komsa and Pasquarello, Phys. Rev. Lett. 110, 095505, 2013), whose permittivity is the slab's own answer to a field in r²SCAN. With a hole the bands' fillings are held, with few or no empty bands, so VASP's warnings of too few bands and of their order are expected. The energy is minimised until a step gains under 3 meV, or for at most 16 steps (twice, if those still gain over 30), in PBEsol from the ground state's orbitals, and then in each other functional from the last one's. That aims at the state which grows out of the ground state, though where the hole pulls an empty level down, electrons can drift into it. Charges are Bader's, from critic2, and count the hole's own. They're only a rough guide to a shift, since a hole makes its atom's basin swell, and the border between two atoms of one element moves easily. So a species' gain of Bader electrons overstates what the hole draws from the slab, most of all where its atom is bonded to the surface. A bond here is a distance within about 0.4 Å of the sum of two covalent radii.", "scale": "The calculation gives only differences, so each functional is made to match one measured line of each element, which no shift depends on: O 1s at 539.9 eV in H2O gas (as given by Ozaki et al., 2016); Hf 4f7/2 at 14.2 eV from the Fermi level in hafnium (as given by the X-Ray Data Booklet), with HSE06 made to match r²SCAN on HfCl4 gas instead. ", "known_errors": "Our lab check was on OH, water and small molecules on oxides, half of them on TiO₂. r²SCAN missed 14 measured shifts between two lines of one element in one sample by 0.30 eV on average, or 11% of their mean size (HSE06 by 0.31 eV and PBEsol by 0.29 eV), and by 1.1 at most, and had the right sign in 14 of the 14 of 0.2 eV or more. It missed 4 distances between lines of unlike elements by 0.34 eV on average, or 0.16% (HSE06 by 0.26 eV and PBEsol by 0.53 eV), and by 0.5 at most. That met our own marks. It had no case like this one, with such a species on this sort of substrate, so these values' errors may be larger. A transition metal's own line in a compound is less sure: r²SCAN missed 6 measured shifts of Ti, Cr, Fe and Co between gases by 0.45 eV on average, or 18% (HSE06 by 0.30 eV). The scale of Hf is set in a metallic crystal, and carries over to other materials less well. On such scales r²SCAN's binding energies of gases were off from measurements by -0.1 to +0.1 eV for Sn, -1.2 to -0.3 eV for Ti, -1.1 to -0.3 eV for Cr, +0.3 to +0.4 eV for Fe and +0.2 to +0.9 eV for Co (at most 0.3%), and no other element was tested. A distance between such a line and another element's has that error too, and shifts between like compounds should be surer. On the molecules by which we chose the PAW files, r²SCAN's shifts differed on average from those of all-electron PySCF, whose whole core relaxes, by 0.03 eV for O (2%; 8 molecules; 0.05 eV in the final-state part alone) and 0.04 eV for Hf (2%; 3 molecules; 0.25 eV in the final-state part alone). In tests on a few insulators and semiconductors, a line moved by 0.03 eV on average and 0.16 at most with the holes twice as far apart, at the same coverage (21 holes, in PBEsol); by 0.03 eV on average and 0.10 at most with a thicker slab (9 holes, in PBEsol); by 0.01 eV on average and 0.08 at most with a finer k-mesh (15 holes, in PBEsol); by 0.03 eV on average and 0.13 at most with a cutoff of 600 eV and exact projectors (9 holes, in r²SCAN). Between our thin slabs of one compound, the distance of the substrate's own lines from each other varies by up to about 0.4 eV (0.7 in SrTiO₃). No shift of a surface species from a free molecule was checked against measurements, and such a one also has the error of the face's vacuum level. The lines are for this coverage, and include the field of the species in the other cells. In three PBEsol tests outside metals, a quarter of the coverage moved a line by 0.14 to 0.37 eV, or 14 to 27% of the species' change to the vacuum level. A line also depends on its structure: bonds 0.02 Å shorter moved one molecule's Hf 4f by 0.22 eV.", "substrate": {"about": "Its own lines are of a hole on one atom near the clean slab's middle, which is only 5 Å under its outermost atoms, moved by their initial-state shifts to the mean of that element's atoms there.", "binding_energy_eV": {"Hf 4f7/2": {"r²SCAN": 21.33, "HSE06": 21.31, "PBEsol": 20.97}, "O 1s": {"r²SCAN": 535.2, "HSE06": 535.2, "PBEsol": 535.35}}, "standard_deviation_of_those_atoms'_levels_in_r²SCAN_eV": {"Hf": 0.05, "O": 0.21}, "electronic_permittivity_in_the_slab's_middle_in_r²SCAN": 4.5, "change_of_the_vacuum_level_from_the_clean_face's_in_r²SCAN_eV": 0.18}, "lines": [{"line": "O 1s", "atom": "O1", "which_is": "O in H2O2, bonded to H and O, and to Hf of the surface", "atoms_like_it_with_itself": 1, "bond_lengths_ang": {"H": [1.02], "O": [1.45], "surface Hf": [2.3]}, "hydrogen_bonds": ["donated to O, 1.57 Å from the H"], "height_over_the_clean_face's_outermost_heavy_atom_ang": 0.4, "doubt": "Its energy was slow to settle, probably as electrons drifted into a level that the hole pulls down. So every functional's value may include some or all of that transfer, and a measured line may be split, or lie higher. ", "binding_energy_eV": {"r²SCAN": 538.74, "HSE06": 538.83, "PBEsol": 538.73}, "shifts": [{"from": "the substrate's own line", "eV": {"r²SCAN": 3.53, "HSE06": 3.64, "PBEsol": 3.39}, "initial-state_part_in_r²SCAN_eV": 2.25, "final-state_part_in_r²SCAN_eV": 1.28}, {"from": "free H2O2's O bonded to H and O", "eV": {"r²SCAN": -2.14, "HSE06": -2.06, "PBEsol": -2.24}, "initial-state_part_in_r²SCAN_eV": 0.26, "final-state_part_in_r²SCAN_eV": -2.4}], "in_r²SCAN": {"bader_charge_without_and_with_the_hole_e": [-0.74, -0.44], "species'_gain_of_bader_electrons_with_the_hole": 0.28, "correction_for_the_hole's_images_already_included_eV": 2.51}}, {"line": "O 1s", "atom": "O2", "which_is": "O in H2O2, bonded to H and O", "atoms_like_it_with_itself": 1, "bond_lengths_ang": {"H": [0.98], "O": [1.45]}, "hydrogen_bonds": ["donated to O, 1.99 Å from the H"], "height_over_the_clean_face's_outermost_heavy_atom_ang": 1.1, "doubt": "Its energy was slow to settle, probably as electrons drifted into a level that the hole pulls down. So every functional's value may include some or all of that transfer, and a measured line may be split, or lie higher. ", "binding_energy_eV": {"r²SCAN": 538.46, "HSE06": 538.66, "PBEsol": 538.38}, "shifts": [{"from": "the substrate's own line", "eV": {"r²SCAN": 3.25, "HSE06": 3.47, "PBEsol": 3.04}, "initial-state_part_in_r²SCAN_eV": 1.85, "final-state_part_in_r²SCAN_eV": 1.4}, {"from": "free H2O2's O bonded to H and O", "eV": {"r²SCAN": -2.42, "HSE06": -2.23, "PBEsol": -2.58}, "initial-state_part_in_r²SCAN_eV": -0.14, "final-state_part_in_r²SCAN_eV": -2.28}], "in_r²SCAN": {"bader_charge_without_and_with_the_hole_e": [-0.63, -0.38], "species'_gain_of_bader_electrons_with_the_hole": 0.32, "correction_for_the_hole's_images_already_included_eV": 2.51}}, {"line": "Hf 4f7/2", "atom": "Hf3", "which_is": "surface Hf bonded to 6 O, and to O of the species", "atoms_like_it_with_itself": 1, "bond_lengths_ang": {"O": [2.05, 2.13, 2.13, 2.15, 2.15, 2.24], "species O": [2.3]}, "height_over_the_clean_face's_outermost_heavy_atom_ang": -1.8, "binding_energy_eV": {"r²SCAN": 21.44, "HSE06": 21.44, "PBEsol": 21.07}, "shifts": [{"from": "the substrate's own line", "eV": {"r²SCAN": 0.11, "HSE06": 0.13, "PBEsol": 0.1}, "initial-state_part_in_r²SCAN_eV": 0.03, "final-state_part_in_r²SCAN_eV": 0.08}], "in_r²SCAN": {"bader_charge_without_and_with_the_hole_e": [2.66, 2.8], "correction_for_the_hole's_images_already_included_eV": 2.24}}], "agreement_of_the_functionals": {"shifts_whose_sign_they_agree_on": 4, "shifts_whose_sign_they_disagree_on": 0, "other_shifts_within_0.1_eV_of_zero_in_one_or_more": 1, "their_mean_span": "0.25 eV, or 11% of the shifts' mean size"}, "clean_face's_top_atoms'_binding_energies_in_r²SCAN_eV": ["O bonded to H and Hf, 0.0 Å deep: 535.96", "Hf bonded to 7 O, 1.9 Å deep: 21.28", "Hf bonded to 7 O, 2.2 Å deep: 21.59", "O bonded to H and 2 Hf, 0.6 Å deep: 536.22", "O bonded to 3 Hf, 1.3 Å deep: 534.75", "O bonded to 3 Hf, 1.2 Å deep: 535.15", "Hf bonded to 6 O, 1.9 Å deep: 21.52", "O bonded to 4 Hf, 2.8 Å deep: 535.51", "O bonded to 3 Hf, 2.0 Å deep: 534.75", "O bonded to 3 Hf, 1.7 Å deep: 535.11", "O bonded to 3 Hf, 3.2 Å deep: 535.19"], "structure": {"about": "In Å, with z along the outward normal. The atoms with lines are numbered, and the rest of the species and the slab's nearest atoms follow.", "cell_ang": [[11.87, 0.0, 0.0], [-4.945, 11.033, 0.0], [0.0, 0.0, 22.0]], "atoms": ["O1 0.00 0.00 0.00", "O2 0.49 1.18 0.68", "Hf3 -0.64 0.20 -2.20", "H 0.83 -0.60 0.01", "H 0.84 1.74 -0.05", "O 2.11 -1.44 -0.34", "O 1.55 3.33 -1.00", "O -0.57 -0.04 -4.23", "O 1.41 0.78 -2.21", "O -1.87 -1.41 -1.55", "O 0.49 -1.63 -2.33", "O -1.04 2.26 -1.73", "H 2.86 -1.40 0.27", "O -2.69 0.63 -2.99", "H 2.07 4.07 -0.59", "H 1.41 -3.26 -0.57", "Hf 2.48 -1.07 -2.36", "Hf 2.64 2.35 -2.64", "H -2.59 1.91 0.18", "Hf -0.11 4.14 -2.09", "Hf -2.33 0.77 -5.09", "Hf -3.65 -1.35 -2.60", "Hf -0.78 -3.23 -2.08", "Hf -3.12 2.59 -2.29", "O 0.91 -3.99 -1.00"]}, "run_times": ["the ground state of a slab in VASP, in PBEsol and then r²SCAN and then HSE06, with its answer to a field (130 atoms): 2,853 s on 16 vCPUs (AMD EPYC).", "a core hole of a slab in VASP, in PBEsol and then r²SCAN and then HSE06, 3 runs (130 atoms): 2,316 to 2,667 s each on 16 vCPUs (AMD EPYC)."]}